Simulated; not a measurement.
{"formula": "YbCdSn", "space_group": "P-62m", "property": "shifts of the vibrations at Γ with pressure", "method": {"name": "harmonic modes at Γ, from force constants by perturbation theory in r²SCAN, in cells with 2% less and more volume, with the shape and atoms relaxed", "program": "The DFT code, with our own scripts for the modes and their slopes", "known_error": "In our only test on a metal, Sb, the slope was nearly twice the measured one, while in 14 insulators without moments, half of 62 measured slopes, all under 10 cm⁻¹ per GPa, were met within 0.4."}, "notes": ["A Grüneisen parameter is −d ln ν/d ln V, and a slope is that times the frequency over the bulk modulus, both at zero pressure and 0 K.", "In our tests, two codes' Grüneisen parameters differed by up to 0.15 for lines above 170 cm⁻¹, and mostly by up to 0.4 for those from 90 to 150, and none under 90 was compared. For a line near 90 cm⁻¹ that pressure softens fast, they were −5.9 and −4.4.", "In our tests on 20 non-magnetic metals in r²SCAN, 1.5 times the k-points along each axis changed the highest line's Grüneisen parameter by 3% or less in 18, and by 10 and 14% in the other two.", "The k-points can move a metal's low modes far: in our tests a denser mesh raised one by half in one metal, and made a large imaginary one real in another.", "The values leave out spin–orbit coupling.", "The remaining notes are on the crystal's structure and ground state.", "r²SCAN binds trivalent Yb too weakly, by about 0.6 eV for each Yb atom beyond its usual error, and divalent YbCl₂ by 0.4, in our tests against measurement. It also puts Yb's filled 4f levels too high, which narrows the gap of a compound of divalent Yb or closes it."], "caution": "Some of these results are doubtful; see the notes after them.", "values": {"highest_mode_slope_cm-1_per_GPa": 4.8, "highest_mode_gruneisen_parameter": 1.7, "least_gruneisen_parameter_of_modes_from_50_cm-1": 1.4, "modes": [{"frequency_cm-1": 51, "symmetry": "A2″", "allowed_in": "infrared", "gruneisen_parameter": 1.4, "slope_cm-1_per_GPa": 1.4, "kinetic_energy_and_motion": "Cd 45%, Sn 36%, Yb 19%"}, {"frequency_cm-1": 59, "symmetry": "E′", "allowed_in": "Raman and infrared", "gruneisen_parameter": 1.6, "slope_cm-1_per_GPa": 1.9, "kinetic_energy_and_motion": "Cd 63%, Sn 30%"}, {"frequency_cm-1": 62, "symmetry": "A1′", "allowed_in": "Raman", "gruneisen_parameter": 1.7, "slope_cm-1_per_GPa": 2.0, "kinetic_energy_and_motion": "Yb 96%"}, {"frequency_cm-1": 70, "symmetry": "E′", "allowed_in": "Raman and infrared", "gruneisen_parameter": 1.5, "slope_cm-1_per_GPa": 2.0, "kinetic_energy_and_motion": "Yb 80%"}, {"frequency_cm-1": 72, "symmetry": "E″", "allowed_in": "Raman", "gruneisen_parameter": 2.1, "slope_cm-1_per_GPa": 2.8, "kinetic_energy_and_motion": "Cd 55%, Yb 45%"}, {"frequency_cm-1": 81, "symmetry": "E″", "allowed_in": "Raman", "gruneisen_parameter": 2.1, "slope_cm-1_per_GPa": 3.3, "kinetic_energy_and_motion": "Yb 55%, Cd 45%"}, {"frequency_cm-1": 81, "symmetry": "A2′", "allowed_in": "neither Raman nor infrared", "gruneisen_parameter": 1.7, "slope_cm-1_per_GPa": 2.6, "kinetic_energy_and_motion": "Cd 55%, Yb 45%"}, {"frequency_cm-1": 83, "symmetry": "E′", "allowed_in": "Raman and infrared", "gruneisen_parameter": 1.9, "slope_cm-1_per_GPa": 3.1, "kinetic_energy_and_motion": "Yb 53%, Cd 36%"}, {"frequency_cm-1": 103, "symmetry": "A1″", "allowed_in": "neither Raman nor infrared", "gruneisen_parameter": 1.7, "slope_cm-1_per_GPa": 3.3, "kinetic_energy_and_motion": "Sn 100%"}, {"frequency_cm-1": 104, "symmetry": "A2′", "allowed_in": "neither Raman nor infrared", "gruneisen_parameter": 1.4, "slope_cm-1_per_GPa": 2.7, "kinetic_energy_and_motion": "Yb 55%, Cd 45%"}, {"frequency_cm-1": 118, "symmetry": "E′", "allowed_in": "Raman and infrared", "gruneisen_parameter": 1.6, "slope_cm-1_per_GPa": 3.6, "kinetic_energy_and_motion": "Sn 80%"}, {"frequency_cm-1": 118, "symmetry": "A2″", "allowed_in": "infrared", "gruneisen_parameter": 1.9, "slope_cm-1_per_GPa": 4.4, "kinetic_energy_and_motion": "Sn 65%, Yb 35%"}, {"frequency_cm-1": 120, "symmetry": "A1′", "allowed_in": "Raman", "gruneisen_parameter": 2.0, "slope_cm-1_per_GPa": 4.6, "kinetic_energy_and_motion": "Cd 96%"}, {"frequency_cm-1": 133, "symmetry": "A2″", "allowed_in": "infrared", "gruneisen_parameter": 2.6, "slope_cm-1_per_GPa": 6.5, "kinetic_energy_and_motion": "Sn 70%, Cd 27%"}, {"frequency_cm-1": 143, "symmetry": "E′", "allowed_in": "Raman and infrared", "gruneisen_parameter": 1.8, "slope_cm-1_per_GPa": 5.0, "kinetic_energy_and_motion": "Sn 64%, Cd 30%"}, {"frequency_cm-1": 148, "symmetry": "E′", "allowed_in": "Raman and infrared", "gruneisen_parameter": 1.7, "slope_cm-1_per_GPa": 4.8, "kinetic_energy_and_motion": "Sn 71%, Cd 28%"}], "bulk_modulus_GPa": 53, "percent_change_of_axes_for_1_percent_of_volume": {"a": 0.36, "c": 0.28}}, "structure": {"cell": {"a": 7.598, "c": 4.629}, "sites": [["Yb", "3f", 0.4238, 0, 0], ["Cd", "3g", 0.7497, 0, 0.5], ["Sn", "1a", 0, 0, 0], ["Sn", "2d", "1/3", "2/3", 0.5]], "relaxed_in": "r²SCAN", "starting_structure": "a calculated one from the Materials Project"}, "ground_state": {"method": "r²SCAN", "program": "dft", "energy_above_hull_meV_per_atom": 0, "magnetic_order": "none"}, "notes_on_the_results": {"notes": ["If it's really a metal, free electrons largely hide the infrared lines.", "A separate calculation of its harmonic spectrum, by frozen waves, found no imaginary mode at its own wavevectors.", "The remaining notes are on the crystal's structure and ground state.", "The ground state's bands, in r²SCAN, touch or overlap only slightly, and that functional can close a real gap.", "Spin–orbit coupling takes the ground state's density of states at the Fermi level from 0.17 to 0.51 per eV per atom. So large a change may come from a sharp peak, and is then unreliable."]}, "run_times": {"this_property": ["r²SCAN relaxation in a fixed cell, 5 runs (9 atoms, 539 k-points): from 11 s (1 step) to 19 s (3 steps) on 16 vCPUs (Intel Xeon), summing to 75 s.", "r²SCAN DFPT Γ-point phonons with their ground state, 3 runs (9 atoms, 539 k-points): 24 to 44 min each on 16 vCPUs, summing to 1.7 h.", "Together these used 28 vCPU-hours."]}}